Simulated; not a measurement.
{"formula": "Rb3CaSn2Cl9", "space_group": "P-3m1", "property": "Mössbauer parameters", "of": {"nucleus": "119Sn"}, "method": {"name": "r²SCAN+rVV10", "program": "dft", "known_error": "In our tests its isomer shifts missed 27 measured ones by 0.12 mm/s on average, and its splittings were typically a quarter off, and too large for tin(II)."}, "notes": ["The parameters are for atoms at rest. Velocities are for the γ ray of 23.87 keV. The splitting has the sign of eQVzz, for the excited level's tabulated quadrupole moment Q of −132 mb (Stone, IAEA, INDC(NDS)-0833, 2021).", "The isomer shift is against CaSnO₃ or SnO₂, from the density at the nucleus by a straight line that is fitted to the measured shifts of 27 sites. How well it ranks similar crystals hasn't been tested.", "Spin–orbit coupling is left out, which can move the gradients at and beside Sn. In our tests it moved some heavy elements' by next to nothing, and Bi's in Bi₂Se₃ by over half.", "The remaining notes are on the crystal's structure and ground state.", "The gap of a halide in r²SCAN+rVV10 is typically 25 to 35% too narrow, by our tests.", "With spin–orbit coupling a gap in r²SCAN+rVV10 is usually too narrow, so it needn't be nearer the real one than the gap without."], "structure": {"cell": {"a": 7.71, "c": 9.476}, "sites": [["Rb", "1a", 0, 0, 0], ["Rb", "2d", "1/3", "2/3", 0.3462], ["Ca", "1b", 0, 0, 0.5], ["Sn", "2d", "1/3", "2/3", 0.8316], ["Cl", "3e", 0.5, 0, 0], ["Cl", "6i", 0.1637, 0.8363, 0.6616]], "relaxed_in": "r²SCAN+rVV10", "starting_structure": "a calculated one from the Alexandria database"}, "values": {"sites": {"Sn": {"isomer_shift_mm_per_s": 4.33, "quadrupole_splitting_mm_per_s": 0.01, "Vzz_1e21_V_per_m2": -0.114, "asymmetry": 0, "Vzz_axis": "along c"}}}, "ground_state": {"method": "r²SCAN+rVV10", "program": "dft", "energy_above_hull_meV_per_atom": 69, "magnetic_order": "none"}, "notes_on_the_results": {"notes": ["By Löwdin's projections, Sn's valence shell holds 1.92 s and 1.39 p electrons, of which the p orbital along the axis of Vzz holds 0.46 electrons, and the two across it 0.46 each on average. These counts move charge from anions to cations, so they compare only between sites with like neighbours, and to about 0.03 electron. In our tests an imbalance of under 0.2 electron followed the gradient poorly. In a few test crystals an s electron was worth about +3.6 mm/s of shift, and a p electron −0.4."]}, "run_times": {"this_property": ["r²SCAN+rVV10 single point with electric field gradients (15 atoms, 100 k-points): 32 s on 4 vCPUs (Intel Xeon).", "r²SCAN+rVV10 single point (15 atoms, 100 k-points): 38 s on 4 vCPUs (Intel Xeon).", "Together these used 4.7 vCPU-minutes."]}}